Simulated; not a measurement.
{"formula": "HfZrS4", "space_group": "C2/m", "property": "phonon spectrum", "method": {"name": "harmonic phonons by finite displacements in r²SCAN+rVV10", "program": "The DFT code for the forces and phonopy 4.13 for the interpolation, with our own scripts for the force constants and sums", "known_error": "In our tests of r²SCAN on insulators without moments, the highest optical frequency at Γ, without any longitudinal shift, was typically 1.3% from the measured one (91 crystals) and the entropy at 298 K 1.2% (62), with nine in ten within about 6 and 4%, but one soft polar mode was 30% too low."}, "notes": ["The force constants are from frozen waves at 6 distinct wavevectors, on a superlattice that is at least 7 Å across.", "The LO–TO splitting is from Born charges and ε∞ found by perturbation theory with r²SCAN.", "The optical frequencies at Γ are without the shift of the longitudinal modes.", "The sums over the modes are given whether or not the crystal survives to each temperature, and leave out anharmonicity and thermal expansion.", "An instability between the calculated wavevectors could be missed, as could a weak one to a uniform strain.", "The Debye temperature is that of a Debye spectrum with the same mean frequency, and can lie far from the usual one, which rests on the sound waves.", "The dispersion's lines are in the reciprocal axes of the conventional cell, and run from Γ up to the wave that doubles the primitive cell. A point with * is interpolated, which is least sure for the lowest branches, and can make a real mode imaginary. At ζ = 0 the longitudinal modes have their shift for that direction. On a superlattice under 10 Å across, a low mode with * can be off by half or more, as one was in our test of HfVGe.", "Wavevectors q are in the reciprocal axes of the conventional cell.", "The values leave out spin–orbit coupling.", "The remaining notes are on the crystal's structure and ground state.", "The gap in r²SCAN+rVV10 is typically 20 to 30% too narrow, by our tests."], "caution": "Some of these results are doubtful; see the notes after them.", "structure": {"cell": {"a": 12.184, "b": 3.655, "c": 6.333, "beta": 99.98}, "sites": [["Hf", "2a", 0, 0, 0], ["Zr", "2d", 0, 0.5, 0.5], ["S", "4i", 0.1201, 0, 0.3706], ["S", "4i", 0.3804, 0, 0.1241]], "relaxed_in": "r²SCAN+rVV10", "starting_structure": "a calculated one from the Alexandria database"}, "values": {"has_imaginary_modes": false, "highest_frequency_cm-1": 348, "optical_frequencies_at_gamma_cm-1": [60, 94, 153, 158, 176, 207, 248, 259, 259, 264, 284, 310, 320, 328, 332], "highest_longitudinal_frequency_at_gamma_cm-1": 342, "frequencies_at_zone_boundary_cm-1": {"q = (1, 0, 0)": [17, 17, 45, 61, 94, 156, 162, 176, 210, 246, 257, 258, 262, 275, 317, 321, 334, 344], "q = (0, 0, 1/2)": [41, 45, 64, 81, 112, 145, 189, 189, 251, 251, 252, 261, 293, 303, 313, 319, 321, 348], "q = (1, 0, 1/2)": [47, 54, 64, 82, 111, 143, 191, 191, 249, 251, 252, 262, 287, 303, 311, 318, 318, 340], "q = (1/2, 1/2, 0)": [54, 58, 108, 140, 142, 190, 238, 242, 246, 250, 252, 253, 294, 301, 302, 315, 321, 328], "q = (1/2, 1/2, 1/2)": [55, 62, 87, 93, 163, 184, 205, 213, 246, 249, 262, 266, 275, 284, 309, 320, 331, 334]}, "dispersion_cm-1": {"(ζ, 0, 0)": {"ζ = 0": [0, 0, 0, 60, 94, 153, 158, 176, 207, 248, 259, 259, 264, 284, 311, 328, 332, 340], "ζ = 1/4*": [6, 6, 18, 60, 94, 153, 159, 176, 208, 248, 258, 259, 264, 283, 312, 327, 332, 341], "ζ = 1/2*": [12, 12, 33, 60, 94, 155, 160, 176, 208, 247, 258, 258, 263, 279, 314, 324, 333, 342], "ζ = 3/4*": [15, 15, 42, 60, 94, 156, 162, 176, 209, 246, 257, 258, 263, 277, 316, 322, 333, 343], "ζ = 1": [17, 17, 45, 61, 94, 156, 162, 176, 210, 246, 257, 258, 262, 275, 317, 321, 334, 344]}, "(0, ζ, 0)": {"ζ = 0": [0, 0, 0, 60, 94, 153, 176, 207, 248, 259, 259, 264, 284, 310, 320, 328, 331, 332], "ζ = 1/4*": [47, 56, 69, 116, 156, 161, 195, 241, 245, 250, 257, 265, 296, 303, 307, 312, 316, 337], "ζ = 1/2*": [53, 58, 108, 140, 141, 190, 237, 242, 245, 250, 252, 253, 295, 299, 304, 314, 321, 328], "ζ = 3/4*": [52, 69, 76, 114, 155, 164, 197, 241, 243, 245, 255, 271, 290, 299, 309, 310, 317, 321], "ζ = 1": [17, 17, 45, 61, 94, 156, 162, 176, 210, 246, 257, 258, 262, 275, 317, 321, 334, 344]}, "(0, 0, ζ)": {"ζ = 0": [0, 0, 0, 60, 94, 158, 170, 207, 248, 259, 259, 263, 284, 300, 320, 328, 332, 339], "ζ = 1/8*": [11, 22, 37, 60, 93, 161, 168, 207, 248, 258, 258, 260, 285, 302, 318, 326, 330, 341], "ζ = 1/4*": [22, 41, 57, 71, 90, 162, 168, 204, 248, 255, 257, 260, 288, 305, 314, 323, 327, 344], "ζ = 3/8*": [33, 52, 57, 85, 98, 152, 179, 198, 249, 252, 254, 261, 291, 307, 311, 320, 324, 347], "ζ = 1/2": [41, 45, 64, 81, 112, 145, 189, 189, 251, 251, 252, 261, 293, 303, 313, 319, 321, 348]}}, "density_of_states": {"bin_width_cm-1": 20, "percent_of_modes": [0, 1, 8, 5, 5, 3, 2, 4, 4, 3, 4, 7, 13, 8, 8, 14, 9, 1]}, "mean_frequency_cm-1": 216, "mean_frequency_by_element_cm-1": {"Hf": 109, "Zr": 155, "S": 257}, "debye_temperature_of_the_mean_frequency_K": 414, "widest_gap_cm-1": 0, "zero_point_energy_meV_per_atom": 40.1, "vibrational_free_energy_meV_per_atom": {"50 K": 40, "100 K": 36, "200 K": 21, "298 K": -4, "600 K": -124, "1000 K": -340}, "vibrational_entropy_J_per_K_mol_atoms": {"50 K": 3.2, "100 K": 9.0, "200 K": 20.4, "298 K": 29.0, "600 K": 45.5, "1000 K": 58.0}, "isochoric_heat_capacity_J_per_K_mol_atoms": {"50 K": 5.2, "100 K": 12.3, "200 K": 20.0, "298 K": 22.5, "600 K": 24.3, "1000 K": 24.7}, "isochoric_specific_heat_at_298_K_J_per_g_K": 0.339, "mean_on_site_force_constant_N_per_m": {"Hf": 184, "Zr": 175, "S": 133}, "rms_displacement_along_one_axis_at_298_K_Å": {"Hf": 0.096, "Zr": 0.103, "S": 0.091}, "rms_displacement_along_one_axis_at_0_K_Å": {"Hf": 0.035, "Zr": 0.042, "S": 0.049}, "rms_displacement_by_axis_at_298_K_Å": {"Hf": {"a": 0.122, "b": 0.078, "c": 0.081}, "Zr": {"a": 0.135, "b": 0.078, "c": 0.083}, "S": {"a": 0.096, "b": 0.085, "c": 0.093}}}, "ground_state": {"method": "r²SCAN+rVV10", "program": "dft", "energy_above_hull_meV_per_atom": 8, "magnetic_order": "none"}, "notes_on_the_results": {"notes": ["The zone's boundary is listed only where a wave doubles the cell. The softest mode there has 46% of its kinetic energy on Hf, 30% on S and 24% on Zr, and moves the atoms mostly along c.", "The spectrum has no gap wider than 6 cm⁻¹.", "The displacements are rough, since they rest on long waves that slide layers, chains or molecules past one another."]}, "run_times": {"this_property": ["r²SCAN+rVV10 single point, 17 runs (6 atoms, 192 k-points): 12 to 22 s each on 4 vCPUs (AMD EPYC), summing to 5.5 min.", "r²SCAN+rVV10 single point, 41 runs (12 atoms, 96 k-points): 9 to 15 s each on 16 vCPUs (AMD EPYC), summing to 8.2 min.", "r²SCAN DFPT permittivity and Born charges with their ground state (6 atoms, 160 k-points, further k-points of its own for the field's response): 31 s on 16 vCPUs (AMD EPYC).", "phonopy, phonon spectrum and thermal properties from given force constants (6 atoms): 2 s on 4 vCPUs (AMD EPYC).", "phonopy, phonon density of states from given force constants (6 atoms): 2 s on 4 vCPUs (AMD EPYC).", "phonopy, phonon dispersion from given force constants (6 atoms): 2 s on 4 vCPUs (AMD EPYC).", "Together these used 2.7 vCPU-hours."]}}